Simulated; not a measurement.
{"material": "amorphous SiO₂/largely crystalline HfO₂ with an oxide layer of 75% La and 25% Rb", "family": "dipole layers between amorphous silica and largely crystalline hafnia", "design": {"dopant": "Rb", "codopant": "La", "share": 75}, "added_cations_1e14_per_cm2": {"La": 5.44, "Rb": 1.81}, "method": "Learned potentials made this structure. NEP89 quenched the two films, and PET-MAD relaxed them, and then, with every mass set to 25 u, melted the middle of the stack at 5000 K, held it at 3200 K for 4.5 ps, cooled it to 1400 K in 9 ps and then to 100 K, and relaxed it. r²SCAN at 500 eV (PAW, Γ point, dipole correction) then relaxed it for up to 12 steps, towards 0.12 eV/Å. Atoms tagged 0 stayed where the potentials put them, and those tagged 2 moved as one body. The undoped stacks' and crystalline oxides' values were calculated beforehand in the DFT code, with the same PAW files. A threshold shift is the vacuum step of a blank, which is the same stack with a layer of HfO₂, less this stack's.", "check_against_measurements": "This method missed its check: for six elements, differences between mean shifts were 0.32 V off, where 0.25 was allowed and predicting no change gives 0.44. That supports a large change's direction, and not its size. The other quantities are unchecked. No measured shift was compared for Rb.", "limits": "There is no silicon channel, gate metal or fixed charge, and the layer was put at the interface by hand. The potentials have no explicit long-range electrostatics. PET-MAD's energies favour large dipoles more than r²SCAN's do, so it probably exaggerates differences between layers. The slab's free faces can set its gap. The melt's height is fixed by an assumed volume for each oxide, which the added thickness mostly repeats.", "note": "This is one small glass. Its step scatters from glass to glass by 0.6 to 1.2 V, depending on the layer, so only the mean of many is a prediction. A state's shares are as the DFT code divides it among the atoms, and another division would give other shares.", "zero_of_the_shifts": "The blank only adds HfO₂ to HfO₂, which should shift nothing, yet its vacuum step lies 0.26 ± 0.05 V from that of the stack with no layer, for an unknown cause. So the zero of these shifts is unsure by about that much, and those from the blank were mostly more negative than the measured ones.", "threshold_shift_of_all_cells_V": {"mean": -1.153, "standard_error": 0.085, "cells": 126, "mean_from_the_stack_with_no_layer": -0.885}, "r2SCAN": {"vacuum_step_hafnia_less_silica_eV": -0.389, "slab_gap_eV": 4.06, "highest_filled_state_shares": {"Si": 0.01, "O": 0.9, "Hf": 0.02, "La": 0.07, "Rb": 0.0}, "lowest_empty_state_shares": {"Si": 0.24, "O": 0.68, "Hf": 0.01, "La": 0.04, "Rb": 0.02}, "threshold_shift_V": -1.632, "largest_force_left_eV_per_angstrom": 0.638, "dopants": {"La": {"effective_coordination_number": 5.02, "oxygen_bond_angstrom": 2.412, "share_of_its_oxygens_on_Si": 0.26, "share_of_its_oxygens_on_Hf": 0.7}, "Rb": {"effective_coordination_number": 5.59, "oxygen_bond_angstrom": 2.917, "share_of_its_oxygens_on_Si": 0.57, "share_of_its_oxygens_on_Hf": 0.5}}, "Si_O_Si_bridges": 44, "oxygens_on_one_Si": 8, "O_O_bonds": 0}, "structure_from_the_learned_potentials": {"cell_angstrom": [10.5, 10.5, 29.0], "elements": "Si O O Si O O Si O O O O O O O O O O O Si Si O Si O O O O Si Si O O Si O O Si Si O Si O Si Si O O O O Si Si O O O O O O O Si Si O O O Si Si Si O O Si O O O Si O O O Si O Hf Hf O Hf O O O Hf O O Hf O O O O O O Hf Hf Hf O O O O Hf O Hf Hf O O Hf Hf O O Hf O Hf Hf O Hf O Hf O Hf O O O O O Hf O O Hf O O O Hf O O O O O O O O O O O Hf O Hf La Rb La O O O O La La O O O O Rb La O O La", "tags": "110110010111001001101111011001000100010100000111100100100011011010001010111222122112212221121211222211121221122221121111221122121121211221221112111111111111111111", "positions_angstrom": [[4.603, 8.063, 10.05], [3.682, 6.907, 9.357], [6.627, 9.704, 5.168], [8.809, 0.767, 10.653], [6.922, 7.475, 14.841], [6.718, 4.893, 7.362], [4.509, 2.993, 8.075], [5.88, 2.925, 8.951], [7.6, 8.615, 7.46], [8.001, 1.052, 12.022], [7.633, 4.036, 12.589], [7.785, 10.442, 9.63], [5.556, 5.339, 5.025], [1.045, 4.351, 5.686], [4.113, 9.611, 9.599], [8.348, 3.036, 8.025], [1.243, 9.675, 5.299], [7.519, 4.779, 9.968], [0.517, 5.555, 10.618], [0.204, 8.68, 6.076], [4.218, 7.636, 11.592], [8.178, 0.156, 13.432], [2.009, 10.297, 12.093], [0.332, 6.555, 9.339], [4.457, 6.346, 7.144], [5.477, 1.975, 18.126], [3.143, 6.462, 12.244], [7.862, 9.688, 6.245], [9.864, 2.401, 5.988], [0.898, 3.996, 10.334], [4.021, 10.445, 8.185], [7.293, 3.114, 5.577], [2.915, 6.08, 5.052], [0.55, 2.613, 9.552], [3.371, 5.82, 8.207], [4.822, 3.277, 6.496], [7.117, 3.914, 8.606], [9.008, 8.22, 9.585], [1.555, 5.878, 5.941], [8.03, 5.158, 11.54], [3.652, 4.265, 8.625], [3.831, 10.454, 5.064], [1.917, 5.953, 7.522], [3.85, 1.557, 8.274], [6.113, 4.17, 6.023], [1.169, 10.416, 10.763], [3.763, 5.008, 12.52], [9.632, 5.503, 11.439], [6.924, 0.635, 14.35], [1.891, 1.73, 5.917], [5.171, 9.845, 7.203], [1.466, 1.296, 9.913], [8.015, 0.734, 6.734], [0.844, 2.901, 6.422], [7.922, 7.65, 13.539], [9.223, 9.119, 5.567], [2.683, 10.059, 7.349], [0.941, 3.118, 8.035], [0.079, 8.149, 9.119], [7.599, 8.871, 9.102], [2.395, 0.167, 5.862], [1.709, 6.271, 11.454], [7.495, 6.551, 12.355], [8.362, 2.306, 6.554], [1.197, 8.962, 9.987], [4.749, 7.971, 5.146], [0.517, 7.113, 5.684], [4.431, 6.442, 5.53], [6.227, 8.177, 9.737], [0.293, 8.938, 7.683], [9.543, 2.081, 9.984], [5.069, 9.499, 5.604], [10.208, 0.494, 20.286], [9.064, 3.975, 17.976], [6.31, 1.296, 16.139], [3.702, 9.166, 22.156], [4.819, 7.418, 22.444], [6.184, 0.415, 23.917], [4.644, 9.103, 18.428], [3.7, 5.671, 22.156], [4.817, 0.416, 22.442], [0.087, 5.329, 18.029], [2.64, 3.679, 15.713], [7.483, 9.16, 23.545], [3.702, 2.169, 22.154], [4.94, 0.492, 20.28], [8.952, 5.664, 22.156], [6.228, 2.161, 21.958], [8.627, 0.41, 23.967], [10.143, 7.373, 20.344], [8.744, 0.731, 18.193], [2.234, 9.165, 23.549], [0.911, 5.776, 19.749], [3.378, 3.918, 23.968], [5.45, 3.931, 20.212], [10.416, 2.109, 17.994], [8.627, 3.909, 23.966], [4.817, 3.919, 22.442], [8.632, 7.412, 23.973], [7.479, 2.16, 23.543], [3.671, 7.189, 18.666], [9.81, 9.395, 18.098], [4.838, 5.57, 15.066], [2.232, 2.167, 23.544], [3.829, 0.557, 18.464], [0.936, 3.917, 23.918], [8.954, 9.16, 22.156], [0.523, 9.147, 19.712], [1.992, 10.498, 19.119], [10.071, 7.412, 22.448], [10.067, 3.912, 22.443], [0.983, 9.155, 21.965], [7.482, 5.661, 23.545], [7.282, 7.71, 19.083], [6.152, 9.156, 19.82], [3.383, 7.419, 23.975], [6.415, 2.114, 19.902], [5.018, 7.396, 20.384], [2.798, 5.351, 19.177], [1.934, 7.73, 19.452], [6.23, 9.158, 21.961], [6.19, 7.412, 23.918], [3.932, 3.885, 14.252], [2.806, 2.363, 18.816], [6.186, 3.915, 23.916], [2.231, 5.667, 23.548], [4.158, 0.616, 16.452], [0.978, 2.16, 21.96], [8.209, 2.508, 19.274], [1.004, 2.034, 19.679], [6.23, 5.662, 21.96], [5.541, 3.038, 15.306], [0.98, 5.661, 21.962], [0.183, 3.852, 20.245], [7.443, 0.191, 19.702], [3.378, 0.418, 23.967], [8.951, 2.16, 22.152], [3.382, 2.061, 13.67], [0.94, 7.412, 23.923], [0.936, 0.417, 23.918], [8.002, 2.213, 16.78], [6.417, 5.793, 19.822], [2.667, 7.179, 13.612], [10.068, 0.411, 22.443], [4.206, 7.914, 15.171], [4.97, 0.832, 11.9], [4.03, 4.027, 17.632], [2.152, 9.467, 14.997], [9.392, 7.396, 14.184], [8.377, 5.203, 16.513], [3.112, 7.078, 16.813], [8.27, 7.819, 17.013], [2.141, 1.184, 15.195], [5.312, 5.909, 18.174], [9.648, 0.107, 14.076], [7.795, 9.129, 12.88], [8.087, 5.058, 19.283], [0.863, 5.749, 15.493], [0.733, 8.823, 13.437], [7.36, 10.14, 17.049], [10.067, 10.371, 11.141], [7.048, 4.854, 14.718]]}, "structure_after_r2SCAN": {"cell_angstrom": [10.5, 10.5, 29.0], "elements": "Si O O Si O O Si O O O O O O O O O O O Si Si O Si O O O O Si Si O O Si O O Si Si O Si O Si Si O O O O Si Si O O O O O O O Si Si O O O Si Si Si O O Si O O O Si O O O Si O Hf Hf O Hf O O O Hf O O Hf O O O O O O Hf Hf Hf O O O O Hf O Hf Hf O O Hf Hf O O Hf O Hf Hf O Hf O Hf O Hf O O O O O Hf O O Hf O O O Hf O O O O O O O O O O O Hf O Hf La Rb La O O O O La La O O O O Rb La O O La", "tags": "110110010111001001101111011001000100010100000111100100100011011010001010111222122112212221121211222211121221122221121111221122121121211221221112111111111111111111", "positions_angstrom": [[4.594, 8.105, 10.029], [3.704, 6.93, 9.332], [6.627, 9.704, 5.168], [8.714, 0.774, 10.592], [6.568, 7.52, 14.584], [6.718, 4.893, 7.362], [4.509, 2.993, 8.075], [5.88, 2.925, 8.948], [7.6, 8.615, 7.46], [7.889, 1.064, 11.943], [7.872, 4.004, 12.514], [7.699, 10.466, 9.556], [5.556, 5.339, 5.025], [1.045, 4.351, 5.686], [4.101, 9.645, 9.597], [8.348, 3.036, 8.025], [1.243, 9.675, 5.299], [7.535, 4.789, 9.932], [0.449, 5.579, 10.467], [0.204, 8.68, 6.076], [4.14, 7.756, 11.558], [8.015, 0.066, 13.295], [1.794, 10.333, 12.139], [0.204, 6.538, 9.169], [4.457, 6.346, 7.144], [4.954, 2.516, 17.499], [3.089, 6.493, 12.006], [7.862, 9.688, 6.245], [9.864, 2.401, 5.988], [0.742, 3.991, 10.308], [4.021, 10.445, 8.185], [7.293, 3.114, 5.577], [2.915, 6.08, 5.052], [0.488, 2.593, 9.531], [3.371, 5.82, 8.207], [4.822, 3.277, 6.496], [7.117, 3.914, 8.606], [8.968, 8.249, 9.589], [1.555, 5.878, 5.941], [8.062, 5.184, 11.483], [3.652, 4.265, 8.625], [3.831, 10.454, 5.064], [1.917, 5.953, 7.522], [3.85, 1.557, 8.274], [6.113, 4.17, 6.023], [1.056, 10.412, 10.752], [3.877, 5.124, 12.171], [9.626, 5.702, 11.377], [6.669, 0.343, 14.16], [1.891, 1.73, 5.917], [5.171, 9.845, 7.203], [1.396, 1.268, 9.879], [8.015, 0.734, 6.734], [0.844, 2.901, 6.422], [7.682, 7.636, 13.41], [9.223, 9.119, 5.567], [2.683, 10.059, 7.349], [0.941, 3.118, 8.035], [0.023, 8.148, 9.098], [7.565, 8.883, 9.093], [2.395, 0.167, 5.862], [1.733, 6.266, 11.131], [7.33, 6.487, 12.238], [8.362, 2.306, 6.554], [1.13, 8.929, 10.017], [4.749, 7.971, 5.146], [0.517, 7.113, 5.684], [4.431, 6.442, 5.53], [6.204, 8.18, 9.706], [0.293, 8.938, 7.683], [9.482, 2.065, 9.936], [5.069, 9.499, 5.604], [9.684, 1.126, 19.76], [8.811, 4.522, 17.761], [5.806, 1.362, 15.698], [3.191, 9.811, 21.612], [4.308, 8.062, 21.901], [5.674, 1.06, 23.373], [4.011, 9.665, 17.903], [3.19, 6.316, 21.612], [4.306, 1.061, 21.898], [-0.403, 6.242, 17.514], [2.308, 3.64, 15.226], [6.972, 9.805, 23.001], [3.191, 2.813, 21.61], [4.387, 1.103, 19.694], [8.442, 6.308, 21.612], [5.718, 2.805, 21.414], [8.116, 1.055, 23.423], [9.664, 8.012, 19.819], [8.205, 1.235, 17.817], [1.723, 9.81, 23.005], [0.491, 6.476, 19.257], [2.867, 4.563, 23.424], [4.956, 4.571, 19.644], [9.919, 2.7, 17.564], [8.116, 4.554, 23.422], [4.306, 4.564, 21.898], [8.121, 8.057, 23.429], [6.968, 2.805, 22.999], [3.201, 7.77, 18.212], [9.289, 9.944, 17.639], [4.53, 5.421, 14.972], [1.721, 2.812, 23.0], [3.298, 1.151, 17.886], [0.425, 4.562, 23.374], [8.443, 9.805, 21.612], [0.025, 9.783, 19.202], [1.457, 11.158, 18.618], [9.56, 8.057, 21.904], [9.556, 4.557, 21.899], [0.472, 9.8, 21.421], [6.971, 6.306, 23.001], [6.895, 8.279, 18.823], [5.718, 9.822, 19.095], [2.872, 8.064, 23.431], [5.81, 2.73, 19.333], [4.531, 8.037, 19.837], [2.38, 5.977, 18.885], [1.39, 8.376, 18.746], [5.719, 9.803, 21.417], [5.679, 8.057, 23.375], [3.643, 3.868, 13.806], [2.343, 2.977, 18.342], [5.675, 4.56, 23.373], [1.72, 6.312, 23.004], [3.684, 0.954, 15.898], [0.468, 2.805, 21.416], [7.582, 3.193, 18.67], [0.58, 2.601, 19.184], [5.719, 6.307, 21.416], [5.3, 2.876, 14.368], [0.469, 6.306, 21.419], [-0.356, 4.507, 19.607], [6.956, 0.912, 19.428], [2.867, 1.063, 23.423], [8.44, 2.804, 21.609], [2.924, 2.277, 12.93], [0.429, 8.056, 23.38], [0.425, 1.062, 23.374], [7.51, 2.267, 16.203], [5.94, 6.444, 19.334], [2.455, 7.028, 13.384], [9.557, 1.056, 21.899], [4.056, 7.872, 14.873], [5.056, 1.181, 11.679], [3.488, 4.694, 17.118], [1.928, 9.434, 14.7], [9.108, 7.392, 14.14], [8.146, 5.316, 16.09], [2.697, 7.174, 16.417], [8.179, 7.734, 16.979], [1.721, 1.196, 14.399], [4.946, 6.601, 17.63], [9.49, 0.086, 13.933], [7.741, 9.061, 12.616], [7.672, 5.882, 18.671], [0.304, 5.391, 14.886], [0.479, 8.629, 13.329], [6.55, 10.426, 17.11], [9.951, 10.348, 11.047], [6.774, 4.762, 14.452]]}, "run_times": ["melt and quench of 2 cells with the learned potential PET-MAD, 64 runs (162 atoms): 1,971 to 5,144 s each on 4 vCPUs (AMD EPYC, Intel Xeon).", "r²SCAN relaxation, 126 runs (162 atoms): 99 to 1,410 s each on 16 vCPUs (AMD EPYC, Intel Xeon).", "HSE06 single point, 4 runs (162 atoms): 381 to 1,614 s each on 16 vCPUs (AMD EPYC, Intel Xeon)."]}